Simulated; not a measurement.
{"formula": "Li4As2O7", "space_group": "P-1", "property": "electric field gradients and quadrupole couplings", "method": {"name": "r²SCAN", "program": "dft", "known_error": "In our tests on 74 crystals, 83 quadrupole couplings of various elements lay typically 10% from the measured ones, and within 25% four times in five, though small ones can be far off."}, "notes": ["The gradients are for atoms at rest. Vzz is the tensor's principal value of largest size. A coupling is the size of eQVzz/h, for the isotope's tabulated quadrupole moment Q (Stone, IAEA, INDC(NDS)-0833, 2021). A site's number counts its element's sites in the structure's order.", "The remaining notes are on the crystal's structure and ground state.", "The gap in r²SCAN is typically 20 to 30% too narrow, by our tests."], "structure": {"cell": {"a": 5.272, "b": 7.855, "c": 8.142, "alpha": 63.48, "beta": 89.63, "gamma": 89.53}, "sites": [["Li", "2i", 0.1827, 0.3669, 0.0193], ["Li", "2i", 0.1898, 0.5245, 0.5963], ["Li", "2i", 0.3113, 0.2375, 0.4552], ["Li", "2i", 0.3145, 0.8173, 0.7463], ["As", "2i", 0.1821, 0.945, 0.3235], ["As", "2i", 0.3193, 0.6512, 0.1756], ["O", "2i", 0.1303, 0.052, 0.6528], ["O", "2i", 0.1786, 0.4944, 0.3702], ["O", "2i", 0.1923, 0.6374, 0.9935], ["O", "2i", 0.2459, 0.8821, 0.1443], ["O", "2i", 0.3108, 0.1618, 0.2495], ["O", "2i", 0.3234, 0.7793, 0.5123], ["O", "2i", 0.3682, 0.3776, 0.814]], "relaxed_in": "r²SCAN", "starting_structure": "a calculated one from the Materials Cloud three-dimensional crystals database, as copied in the data set Massive Atomic Diversity"}, "values": {"sites": {"Li1": {"Vzz_1e21_V_per_m2": 0.109, "asymmetry": 0.46, "isotope": "7Li", "quadrupole_coupling_size_MHz": 0.105, "highest_NQR_line_MHz": 0.055}, "Li2": {"Vzz_1e21_V_per_m2": 0.104, "asymmetry": 0.78, "isotope": "7Li", "quadrupole_coupling_size_MHz": 0.101, "highest_NQR_line_MHz": 0.055}, "Li3": {"Vzz_1e21_V_per_m2": 0.059, "asymmetry": 0.36, "isotope": "7Li", "quadrupole_coupling_size_MHz": 0.057, "highest_NQR_line_MHz": 0.029}, "Li4": {"Vzz_1e21_V_per_m2": 0.135, "asymmetry": 0.27, "isotope": "7Li", "quadrupole_coupling_size_MHz": 0.13, "highest_NQR_line_MHz": 0.066}, "As1": {"Vzz_1e21_V_per_m2": 12.2, "asymmetry": 0.25, "Vzz_axis": "towards a neighbouring O", "isotope": "75As", "quadrupole_coupling_size_MHz": 91.7, "highest_NQR_line_MHz": 46.3}, "As2": {"Vzz_1e21_V_per_m2": 10.6, "asymmetry": 0.38, "Vzz_axis": "towards a neighbouring O", "isotope": "75As", "quadrupole_coupling_size_MHz": 79.5, "highest_NQR_line_MHz": 40.7}, "O1": {"Vzz_1e21_V_per_m2": 13.5, "asymmetry": 0.04, "isotope": "17O", "quadrupole_coupling_size_MHz": 8.37, "highest_NQR_line_MHz": 2.51}, "O2": {"Vzz_1e21_V_per_m2": 12.7, "asymmetry": 0.06, "isotope": "17O", "quadrupole_coupling_size_MHz": 7.87, "highest_NQR_line_MHz": 2.36}, "O3": {"Vzz_1e21_V_per_m2": 13.0, "asymmetry": 0.07, "isotope": "17O", "quadrupole_coupling_size_MHz": 8.07, "highest_NQR_line_MHz": 2.42}, "O4": {"Vzz_1e21_V_per_m2": 14.5, "asymmetry": 0.69, "isotope": "17O", "quadrupole_coupling_size_MHz": 8.97, "highest_NQR_line_MHz": 2.5}, "O5": {"Vzz_1e21_V_per_m2": 13.4, "asymmetry": 0.03, "isotope": "17O", "quadrupole_coupling_size_MHz": 8.28, "highest_NQR_line_MHz": 2.48}, "O6": {"Vzz_1e21_V_per_m2": 13.1, "asymmetry": 0.01, "isotope": "17O", "quadrupole_coupling_size_MHz": 8.11, "highest_NQR_line_MHz": 2.43}, "O7": {"Vzz_1e21_V_per_m2": 13.5, "asymmetry": 0.04, "isotope": "17O", "quadrupole_coupling_size_MHz": 8.36, "highest_NQR_line_MHz": 2.51}}}, "ground_state": {"method": "r²SCAN", "program": "dft", "energy_above_hull_meV_per_atom": 8, "magnetic_order": "none"}, "notes_on_the_results": {"notes": ["By Löwdin's projections, As1's p orbital along the axis of Vzz holds 0.67 electrons, and the two across it 0.67 each on average; As2's p orbital along the axis of Vzz holds 0.68 electrons, and the two across it 0.67 each on average. These counts move charge from anions to cations, so they compare only between sites with like neighbours, and to about 0.03 electron. In our tests an imbalance of under 0.2 electron followed the gradient poorly."]}, "run_times": {"this_property": ["r²SCAN single point with electric field gradients (26 atoms, 140 k-points): 13 s on 16 vCPUs (AMD EPYC).", "r²SCAN single point (26 atoms, 140 k-points): 17 s on 16 vCPUs (AMD EPYC).", "Together these used 8.0 vCPU-minutes."]}}